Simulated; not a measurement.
{"formula": "Y3SnB", "space_group": "Pm-3m", "property": "Mössbauer parameters", "of": {"nucleus": "119Sn"}, "method": {"name": "r²SCAN", "program": "dft", "known_error": "In our tests its isomer shifts missed 27 measured ones by 0.12 mm/s on average, and its splittings were typically a quarter off, and too large for tin(II)."}, "notes": ["The parameters are for atoms at rest. Velocities are for the γ ray of 23.87 keV.", "The isomer shift is against CaSnO₃ or SnO₂, from the density at the nucleus by a straight line that is fitted to the measured shifts of 27 sites. How well it ranks similar crystals hasn't been tested.", "The values leave out spin–orbit coupling."], "values": {"sites": {"Sn": {"isomer_shift_mm_per_s": 1.68, "quadrupole_splitting_mm_per_s": 0}}}, "structure": {"cell": {"a": 5.02}, "sites": [["Y", "3c", 0, 0.5, 0.5], ["Sn", "1a", 0, 0, 0], ["B", "1b", 0.5, 0.5, 0.5]], "relaxed_in": "r²SCAN", "starting_structure": "a calculated one from the Alexandria database"}, "ground_state": {"method": "r²SCAN", "program": "dft", "energy_above_hull_meV_per_atom": 53, "magnetic_order": "none"}, "notes_on_the_results": {"notes": ["By Löwdin's projections, Sn's valence shell holds 1.41 s and 3.36 p electrons. These counts move charge from anions to cations, so they compare only between sites with like neighbours, and to about 0.03 electron. In a few test crystals an s electron was worth about +3.6 mm/s of shift, and a p electron −0.4."]}, "run_times": {"this_property": ["r²SCAN single point with electric field gradients, 2 runs (5 atoms): 7 s (1,458 k-points) and 11 s (3,456 k-points) on 4 vCPUs (AMD EPYC).", "r²SCAN single point (5 atoms, 686 k-points): 11 s on 4 vCPUs (AMD EPYC).", "Together these used 1.9 vCPU-minutes."]}}